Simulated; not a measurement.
{"formula": "Nb2AuSn", "space_group": "P4/mmm", "property": "Mössbauer parameters", "of": {"nucleus": "197Au"}, "method": {"name": "r²SCAN", "program": "dft", "known_error": "Those of linear gold(I) were 11 to 38% too small, and those of square-planar gold(III) up to 1.9 mm/s off, most of all where the measured one is near zero."}, "notes": ["Spin–orbit coupling is left out, which can move the gradients at and beside Au and Sn. In our tests it moved some heavy elements' by next to nothing, and Bi's in Bi₂Se₃ by over half.", "The line was fitted to shifts from −1.47 to +2.45 mm/s, so one outside that range may be further off."], "caution": "The crystal's structure or ground state is in some doubt; see the notes after the results.", "values": {"sites": {"Au": {"isomer_shift_mm_per_s": null, "quadrupole_splitting_mm_per_s": -2.83, "Vzz_1e21_V_per_m2": -26.7, "asymmetry": 0, "Vzz_axis": "along c"}}}, "structure": {"cell": {"a": 4.06, "c": 4.459}, "sites": [["Nb", "2e", 0, 0.5, 0.5], ["Au", "1a", 0, 0, 0], ["Sn", "1c", 0.5, 0.5, 0]], "relaxed_in": "r²SCAN", "starting_structure": "a calculated one from the Alexandria database"}, "ground_state": {"method": "r²SCAN", "program": "dft", "energy_above_hull_meV_per_atom": 33, "magnetic_order": "none"}, "notes_on_the_results": {"notes": ["The parameters are for atoms at rest. Velocities are for the γ ray of 77.3 keV. The splitting has the sign of eQVzz, for the ground level's tabulated quadrupole moment Q of +547 mb (Stone, IAEA, INDC(NDS)-0833, 2021).", "At Au the isomer shift comes out as +3.03 mm/s.", "By Löwdin's projections in the DFT code, Au's d orbitals hold 9.53 electrons, and dxy + dx²−y² − (dxz + dyz)/2 − dz² is +0.03, with z along the axis of Vzz. These counts move charge from anions to cations, so they compare only between sites with like neighbours, and to about 0.03 electron. A positive imbalance makes Vzz more positive, but uneven p orbitals, which aren't counted, often outweigh it.", "The isomer shift is against a source in Pt, from the density at the nucleus by a straight line that is fitted to the measured shifts of 12 sites. It misses those by nearly a fifth of their range, so the shift isn't given as a value.", "The remaining notes are on the crystal's structure and ground state.", "The crystal lies 33 meV per atom above another structure of this formula, one from Alexandria in space group I4/mmm."]}, "run_times": {"this_property": ["r²SCAN single point with electric field gradients (4 atoms, 13,328 k-points): 47 s on 4 vCPUs (Intel Xeon).", "r²SCAN single point with electric field gradients on a coarser k-mesh as a check (4 atoms, 5,096 k-points): 34 s on 4 vCPUs (Intel Xeon).", "r²SCAN single point (4 atoms, 2,816 k-points): 26 s on 4 vCPUs (Intel Xeon).", "Together these used 7.1 vCPU-minutes."]}}